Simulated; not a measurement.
{"material": "amorphous Zr₀.₇B₀.₃O₁.₃₅N₀.₃₄ on 4H-SiC", "family": "amorphous insulators on GaN and silicon carbide", "design": {"channel": "4H-SiC", "host": "Zr", "guest": "B", "share": 0.3, "nitrogen": 0.2}, "what": "one periodic stack of amorphous Zr₀.₇B₀.₃O₁.₃₅N₀.₃₄ and 4H-SiC(0001), with two interfaces", "formula": "Zr28B12C120H24N16O62Si120", "method": "Quenched from the melt with the learned potential PET-MAD, and partly relaxed in r²SCAN with the channel's inner planes held. The barriers use this stack's line-up, HSE06 edges for the channel, and dielectric-dependent PBE0 edges for the vibrating glass. The channel is two mirrored halves, whose backs are capped with hydrogen and face each other across a gap.", "check_against_measurements": {"summary": "Barriers for holes were compared with 18 photoemission values from three groups, mostly of simple oxides on GaN. A change of insulator within one group's values was 0.63 eV off, against 1.03 eV for predicting no change, but among the metal oxides alone it was hardly better than predicting no change. Barriers for electrons failed the same check (1.6 eV off, no better than no change), and oxynitrides, the interface's own dipole and the other properties are unchecked.", "properties": {"barrier for holes": {"bar": "missed, with an error in a change of 0.63 eV, where 0.5 was allowed and predicting no change gives 1.03", "least_change_taken_as_resolved": "0.65 eV"}}, "failed": {"barrier for electrons": "an error in a change of 1.63 eV, against a bar of 0.50 and 1.60 for predicting no change"}}, "known_limit": "Against 12 measured cases on GaN and SiC, ten of this method's conduction edges were within about 0.8 eV, as often high as low. MgO's was about 3 eV too low, and that of an oxide of Al and Ti 1.5 eV too high. So a change in the barrier for electrons between insulators was no better than predicting none.", "caveats": ["By our own rule, a cell is partly crystallised if its cations' strongest Bragg peak is over half a perfect crystal's. Glassy ones have 0.15 to 0.4 of it, and some lie between.", "The hybrid's gaps of these glasses can miss those of real films by about 2 eV either way. Silica's is 9.9 eV against a measured 8.9 (Afanas'ev and Stesmans, 2000), and MgO's barriers on GaN are 2.3 eV for holes and 0.1 for electrons, against a measured 1.2 and 2.8 (Supardan and colleagues, 2019)."], "quench_ps": 13.8, "partly_crystallised": false, "strongest_bragg_peak_of_the_cations": 0.207, "barriers_ev": {"electrons": -0.332, "holes": 1.853}, "r2scan_gap_at_one_k_point_ev": 2.166, "largest_force_left_ev_angstrom": 0.355, "structure_from_learned_potential": {"lattice_angstrom": [[9.228, 5.328, 0.0], [-9.228, 5.328, 0.0], [0.0, 0.0, 45.908]], "sites_fractional": [["Si", 0.0052, 0.5001, 0.5944], ["Si", 0.1662, 0.8333, 0.6021], ["Si", 0.9998, 0.0012, 0.5986], ["Si", 0.167, 0.3336, 0.5968], ["Si", 0.3318, 0.6673, 0.5959], ["Si", 0.3378, 0.1738, 0.5977], ["Si", 0.4983, 0.5038, 0.5956], ["Si", 0.6644, 0.8356, 0.5987], ["Si", 0.5019, 0.0057, 0.5979], ["Si", 0.6677, 0.3391, 0.5972], ["Si", 0.8276, 0.67, 0.5954], ["Si", 0.8345, 0.1706, 0.5992], ["C", 0.1677, 0.6714, 0.5832], ["C", 0.3321, 0.0015, 0.5857], ["C", 0.1677, 0.1675, 0.5838], ["C", 0.3307, 0.5004, 0.5827], ["C", 0.4997, 0.8372, 0.5837], ["C", 0.5016, 0.3374, 0.5827], ["C", 0.6635, 0.6709, 0.5826], ["C", 0.8328, 0.0024, 0.5846], ["C", 0.6684, 0.1709, 0.5842], ["C", 0.836, 0.5038, 0.5833], ["C", 0.0014, 0.8351, 0.5847], ["C", 0.0001, 0.3314, 0.5829], ["Si", 0.167, 0.6686, 0.5422], ["Si", 0.3323, 0.9995, 0.5433], ["Si", 0.1666, 0.1665, 0.5425], ["Si", 0.3325, 0.4998, 0.5419], ["Si", 0.5004, 0.8344, 0.5425], ["Si", 0.5001, 0.3336, 0.542], ["Si", 0.6662, 0.668, 0.5419], ["Si", 0.8331, 0.0004, 0.543], ["Si", 0.667, 0.167, 0.5427], ["Si", 0.8336, 0.5005, 0.542], ["Si", 0.0011, 0.8341, 0.543], ["Si", 0.9997, 0.3321, 0.5419], ["C", 0.1667, 0.5, 0.5285], ["C", 0.3333, 0.8333, 0.5285], ["C", 0.1667, 1.0, 0.5285], ["C", 0.3333, 0.3333, 0.5285], ["C", 0.5, 0.6667, 0.5285], ["C", 0.5, 0.1667, 0.5285], ["C", 0.6667, 0.5, 0.5285], ["C", 0.8333, 0.8333, 0.5285], ["C", 0.6667, 1.0, 0.5285], ["C", 0.8333, 0.3333, 0.5285], ["C", 0.0, 0.6667, 0.5285], ["C", 0.0, 0.1667, 0.5285], ["Si", 0.1667, 0.5, 0.4872], ["Si", 0.3333, 0.8333, 0.4872], ["Si", 0.1667, 1.0, 0.4872], ["Si", 0.3333, 0.3333, 0.4872], ["Si", 0.5, 0.6667, 0.4872], ["Si", 0.5, 0.1667, 0.4872], ["Si", 0.6667, 0.5, 0.4872], ["Si", 0.8333, 0.8333, 0.4872], ["Si", 0.6667, 1.0, 0.4872], ["Si", 0.8333, 0.3333, 0.4872], ["Si", 0.0, 0.6667, 0.4872], ["Si", 0.0, 0.1667, 0.4872], ["C", 0.1667, 0.6667, 0.4735], ["C", 0.3333, 0.0, 0.4735], ["C", 0.1667, 0.1667, 0.4735], ["C", 0.3333, 0.5, 0.4735], ["C", 0.5, 0.8333, 0.4735], ["C", 0.5, 0.3333, 0.4735], ["C", 0.6667, 0.6667, 0.4735], ["C", 0.8333, 0.0, 0.4735], ["C", 0.6667, 0.1667, 0.4735], ["C", 0.8333, 0.5, 0.4735], ["C", 0.0, 0.8333, 0.4735], ["C", 0.0, 0.3333, 0.4735], ["Si", 0.1667, 0.6667, 0.4324], ["Si", 0.3333, 0.0, 0.4324], ["Si", 0.1667, 0.1667, 0.4324], ["Si", 0.3333, 0.5, 0.4324], ["Si", 0.5, 0.8333, 0.4324], ["Si", 0.5, 0.3333, 0.4324], ["Si", 0.6667, 0.6667, 0.4324], ["Si", 0.8333, 0.0, 0.4324], ["Si", 0.6667, 0.1667, 0.4324], ["Si", 0.8333, 0.5, 0.4324], ["Si", 0.0, 0.8333, 0.4324], ["Si", 0.0, 0.3333, 0.4324], ["C", 1.0, 0.5, 0.4188], ["C", 0.1667, 0.8333, 0.4188], ["C", 0.0, 0.0, 0.4188], ["C", 0.1667, 0.3333, 0.4188], ["C", 0.3333, 0.6667, 0.4188], ["C", 0.3333, 0.1667, 0.4188], ["C", 0.5, 0.5, 0.4188], ["C", 0.6667, 0.8333, 0.4188], ["C", 0.5, 1.0, 0.4188], ["C", 0.6667, 0.3333, 0.4188], ["C", 0.8333, 0.6667, 0.4188], ["C", 0.8333, 0.1667, 0.4188], ["Si", 1.0, 0.5, 0.3776], ["Si", 0.1667, 0.8333, 0.3776], ["Si", 0.0, 0.0, 0.3776], ["Si", 0.1667, 0.3333, 0.3776], ["Si", 0.3333, 0.6667, 0.3776], ["Si", 0.3333, 0.1667, 0.3776], ["Si", 0.5, 0.5, 0.3776], ["Si", 0.6667, 0.8333, 0.3776], ["Si", 0.5, 1.0, 0.3776], ["Si", 0.6667, 0.3333, 0.3776], ["Si", 0.8333, 0.6667, 0.3776], ["Si", 0.8333, 0.1667, 0.3776], ["C", 0.1667, 0.6667, 0.3638], ["C", 0.3333, 0.0, 0.3638], ["C", 0.1667, 0.1667, 0.3638], ["C", 0.3333, 0.5, 0.3638], ["C", 0.5, 0.8333, 0.3638], ["C", 0.5, 0.3333, 0.3638], ["C", 0.6667, 0.6667, 0.3638], ["C", 0.8333, 0.0, 0.3638], ["C", 0.6667, 0.1667, 0.3638], ["C", 0.8333, 0.5, 0.3638], ["C", 0.0, 0.8333, 0.3638], ["C", 0.0, 0.3333, 0.3638], ["H", 0.1667, 0.6667, 0.3405], ["H", 0.3333, 0.0, 0.3405], ["H", 0.1667, 0.1667, 0.3405], ["H", 0.3333, 0.5, 0.3405], ["H", 0.5, 0.8333, 0.3405], ["H", 0.5, 0.3333, 0.3405], ["H", 0.6667, 0.6667, 0.3405], ["H", 0.8333, 0.0, 0.3405], ["H", 0.6667, 0.1667, 0.3405], ["H", 0.8333, 0.5, 0.3405], ["H", 0.0, 0.8333, 0.3405], ["H", 0.0, 0.3333, 0.3405], ["Si", 0.002, 0.5021, 0.9998], ["Si", 0.1711, 0.8369, 0.0008], ["Si", 0.0006, 0.0007, 0.0001], ["Si", 0.1654, 0.3319, 0.9997], ["Si", 0.3341, 0.6664, 0.9998], ["Si", 0.3348, 0.1701, 0.0016], ["Si", 0.5031, 0.5015, 0.0004], ["Si", 0.6663, 0.8343, 0.0002], ["Si", 0.4938, 0.9983, 0.9995], ["Si", 0.6688, 0.3365, 0.9986], ["Si", 0.8355, 0.6679, 0.0006], ["Si", 0.8336, 0.1648, 0.9993], ["C", 0.1688, 0.6683, 0.0136], ["C", 0.3339, 0.0031, 0.0149], ["C", 0.1662, 0.1678, 0.0141], ["C", 0.3336, 0.4991, 0.0132], ["C", 0.4987, 0.834, 0.0134], ["C", 0.5032, 0.3362, 0.014], ["C", 0.6677, 0.668, 0.0139], ["C", 0.8332, 0.9995, 0.0138], ["C", 0.6653, 0.1658, 0.0117], ["C", 0.8352, 0.5005, 0.0137], ["C", 0.0026, 0.8348, 0.0133], ["C", 0.9998, 0.3333, 0.0132], ["Si", 0.1671, 0.6669, 0.0548], ["Si", 0.3336, 0.0005, 0.0553], ["Si", 0.1663, 0.167, 0.055], ["Si", 0.3332, 0.4997, 0.0547], ["Si", 0.4996, 0.8335, 0.0546], ["Si", 0.501, 0.3342, 0.0549], ["Si", 0.6667, 0.6668, 0.0549], ["Si", 0.8332, 0.9999, 0.0548], ["Si", 0.6663, 0.1665, 0.054], ["Si", 0.8336, 0.4998, 0.0546], ["Si", 0.0005, 0.8336, 0.0547], ["Si", 0.9999, 0.3332, 0.0545], ["C", 0.1667, 0.5, 0.0684], ["C", 0.3333, 0.8333, 0.0684], ["C", 0.1667, 1.0, 0.0684], ["C", 0.3333, 0.3333, 0.0684], ["C", 0.5, 0.6667, 0.0684], ["C", 0.5, 0.1667, 0.0684], ["C", 0.6667, 0.5, 0.0684], ["C", 0.8333, 0.8333, 0.0684], ["C", 0.6667, 1.0, 0.0684], ["C", 0.8333, 0.3333, 0.0684], ["C", 0.0, 0.6667, 0.0684], ["C", 0.0, 0.1667, 0.0684], ["Si", 0.1667, 0.5, 0.1097], ["Si", 0.3333, 0.8333, 0.1097], ["Si", 0.1667, 1.0, 0.1097], ["Si", 0.3333, 0.3333, 0.1097], ["Si", 0.5, 0.6667, 0.1097], ["Si", 0.5, 0.1667, 0.1097], ["Si", 0.6667, 0.5, 0.1097], ["Si", 0.8333, 0.8333, 0.1097], ["Si", 0.6667, 1.0, 0.1097], ["Si", 0.8333, 0.3333, 0.1097], ["Si", 0.0, 0.6667, 0.1097], ["Si", 0.0, 0.1667, 0.1097], ["C", 0.1667, 0.6667, 0.1234], ["C", 0.3333, 0.0, 0.1234], ["C", 0.1667, 0.1667, 0.1234], ["C", 0.3333, 0.5, 0.1234], ["C", 0.5, 0.8333, 0.1234], ["C", 0.5, 0.3333, 0.1234], ["C", 0.6667, 0.6667, 0.1234], ["C", 0.8333, 0.0, 0.1234], ["C", 0.6667, 0.1667, 0.1234], ["C", 0.8333, 0.5, 0.1234], ["C", 0.0, 0.8333, 0.1234], ["C", 0.0, 0.3333, 0.1234], ["Si", 0.1667, 0.6667, 0.1645], ["Si", 0.3333, 0.0, 0.1645], ["Si", 0.1667, 0.1667, 0.1645], ["Si", 0.3333, 0.5, 0.1645], ["Si", 0.5, 0.8333, 0.1645], ["Si", 0.5, 0.3333, 0.1645], ["Si", 0.6667, 0.6667, 0.1645], ["Si", 0.8333, 0.0, 0.1645], ["Si", 0.6667, 0.1667, 0.1645], ["Si", 0.8333, 0.5, 0.1645], ["Si", 0.0, 0.8333, 0.1645], ["Si", 0.0, 0.3333, 0.1645], ["C", 1.0, 0.5, 0.1781], ["C", 0.1667, 0.8333, 0.1781], ["C", 0.0, 0.0, 0.1781], ["C", 0.1667, 0.3333, 0.1781], ["C", 0.3333, 0.6667, 0.1781], ["C", 0.3333, 0.1667, 0.1781], ["C", 0.5, 0.5, 0.1781], ["C", 0.6667, 0.8333, 0.1781], ["C", 0.5, 1.0, 0.1781], ["C", 0.6667, 0.3333, 0.1781], ["C", 0.8333, 0.6667, 0.1781], ["C", 0.8333, 0.1667, 0.1781], ["Si", 1.0, 0.5, 0.2194], ["Si", 0.1667, 0.8333, 0.2194], ["Si", 0.0, 0.0, 0.2194], ["Si", 0.1667, 0.3333, 0.2194], ["Si", 0.3333, 0.6667, 0.2194], ["Si", 0.3333, 0.1667, 0.2194], ["Si", 0.5, 0.5, 0.2194], ["Si", 0.6667, 0.8333, 0.2194], ["Si", 0.5, 1.0, 0.2194], ["Si", 0.6667, 0.3333, 0.2194], ["Si", 0.8333, 0.6667, 0.2194], ["Si", 0.8333, 0.1667, 0.2194], ["C", 0.1667, 0.6667, 0.2331], ["C", 0.3333, 0.0, 0.2331], ["C", 0.1667, 0.1667, 0.2331], ["C", 0.3333, 0.5, 0.2331], ["C", 0.5, 0.8333, 0.2331], ["C", 0.5, 0.3333, 0.2331], ["C", 0.6667, 0.6667, 0.2331], ["C", 0.8333, 0.0, 0.2331], ["C", 0.6667, 0.1667, 0.2331], ["C", 0.8333, 0.5, 0.2331], ["C", 0.0, 0.8333, 0.2331], ["C", 0.0, 0.3333, 0.2331], ["H", 0.1667, 0.6667, 0.2564], ["H", 0.3333, 0.0, 0.2564], ["H", 0.1667, 0.1667, 0.2564], ["H", 0.3333, 0.5, 0.2564], ["H", 0.5, 0.8333, 0.2564], ["H", 0.5, 0.3333, 0.2564], ["H", 0.6667, 0.6667, 0.2564], ["H", 0.8333, 0.0, 0.2564], ["H", 0.6667, 0.1667, 0.2564], ["H", 0.8333, 0.5, 0.2564], ["H", 0.0, 0.8333, 0.2564], ["H", 0.0, 0.3333, 0.2564], ["O", 0.8477, 0.0578, 0.8006], ["Zr", 0.1975, 0.8721, 0.6925], ["Zr", 0.5287, 0.9751, 0.7245], ["Zr", 0.3812, 0.5871, 0.8173], ["Zr", 0.831, 0.9978, 0.6597], ["O", 0.5094, 0.0104, 0.6344], ["N", 0.3142, 0.6583, 0.8532], ["O", 0.8081, 0.9756, 0.9044], ["O", 0.0782, 0.2803, 0.7541], ["N", 0.2049, 0.0637, 0.6958], ["O", 0.1641, 0.331, 0.633], ["Zr", 0.6667, 0.9052, 0.7769], ["O", 0.3264, 0.7457, 0.7975], ["O", 0.5813, 0.7762, 0.8168], ["Zr", 0.2059, 0.7565, 0.8363], ["B", 0.8488, 0.8853, 0.8912], ["Zr", 0.634, 0.8635, 0.8584], ["N", 0.5659, 0.2451, 0.7561], ["O", 0.5409, 0.248, 0.6903], ["Zr", 0.186, 0.993, 0.8963], ["O", 0.3135, 0.3138, 0.7469], ["O", 0.3163, 0.9713, 0.9224], ["O", 0.8331, 0.6649, 0.9653], ["O", 0.2543, 0.9131, 0.7972], ["N", 0.7789, 0.0798, 0.7461], ["B", 0.2272, 0.3504, 0.7619], ["O", 0.4966, 0.5082, 0.631], ["O", 0.3349, 0.6562, 0.9637], ["O", 0.9338, 0.2864, 0.821], ["O", 0.5448, 0.8054, 0.7389], ["N", 0.7821, 0.8049, 0.8649], ["Zr", 0.8908, 0.2611, 0.7717], ["O", 0.7076, 0.5633, 0.6919], ["Zr", 0.0981, 0.8512, 0.765], ["O", 0.2255, 0.6621, 0.9028], ["N", 0.6569, 0.8398, 0.6364], ["O", 0.0878, 0.722, 0.7339], ["O", 0.4203, 0.4577, 0.8425], ["O", 0.483, 0.6245, 0.6905], ["O", 0.7107, 0.4936, 0.8503], ["Zr", 0.9564, 0.1175, 0.9352], ["O", 0.1691, 0.1596, 0.9132], ["Zr", 0.5632, 0.4269, 0.6611], ["B", 0.4346, 0.0903, 0.8527], ["B", 0.3519, 0.4943, 0.6878], ["N", 0.7029, 0.5341, 0.7485], ["N", 0.5107, 0.9924, 0.7786], ["O", 0.0008, 0.01, 0.9647], ["Zr", 0.7919, 0.3626, 0.8354], ["O", 0.4827, 0.7727, 0.8941], ["N", 0.0044, 0.3182, 0.9123], ["Zr", 0.1774, 0.1598, 0.6597], ["Zr", 0.5221, 0.689, 0.9347], ["O", 0.3328, 0.668, 0.6315], ["O", 0.8104, 0.8823, 0.7034], ["O", 0.8721, 0.57, 0.9042], ["Zr", 0.3415, 0.3193, 0.9364], ["O", 0.8191, 0.3169, 0.8764], ["O", 0.347, 0.1954, 0.6334], ["O", 0.4585, 0.9836, 0.9639], ["O", 0.3376, 0.1309, 0.865], ["Zr", 0.7231, 0.5206, 0.9354], ["Zr", 0.4744, 0.825, 0.6557], ["B", 0.3705, 0.8883, 0.7899], ["Zr", 0.9549, 0.6289, 0.6502], ["O", 0.3751, 0.8413, 0.6935], ["N", 0.8839, 0.4158, 0.6832], ["O", 0.8092, 0.6606, 0.631], ["O", 0.3371, 0.4955, 0.9199], ["O", 0.0186, 0.4957, 0.6302], ["N", 0.1522, 0.8116, 0.6404], ["O", 0.6966, 0.2274, 0.7979], ["Zr", 0.9611, 0.0779, 0.7254], ["O", 0.1121, 0.84, 0.8625], ["O", 0.9638, 0.8731, 0.9023], ["O", 0.5056, 0.5029, 0.9637], ["N", 0.6659, 0.3483, 0.6347], ["O", 0.0512, 0.9923, 0.7519], ["O", 0.3377, 0.1828, 0.9663], ["Zr", 0.0383, 0.3664, 0.6643], ["O", 0.5629, 0.2175, 0.8465], ["O", 0.0197, 0.5097, 0.9644], ["N", 0.0008, 0.0084, 0.6362], ["O", 0.1961, 0.8533, 0.9652], ["B", 0.5821, 0.1562, 0.7776], ["N", 0.0083, 0.179, 0.686], ["Zr", 0.3842, 0.2041, 0.7218], ["O", 0.6474, 0.023, 0.6858], ["B", 0.6985, 0.3907, 0.7539], ["O", 0.7576, 0.0729, 0.8471], ["O", 0.9838, 0.7261, 0.6886], ["O", 0.6556, 0.6457, 0.9152], ["B", 0.9124, 0.3185, 0.8938], ["O", 0.1647, 0.3294, 0.9629], ["B", 0.7828, 0.6608, 0.7673], ["Zr", 0.6547, 0.6901, 0.7183], ["O", 0.5095, 0.3562, 0.9087], ["O", 0.7315, 0.7581, 0.7636], ["O", 0.674, 0.354, 0.9634], ["B", 0.3258, 0.9383, 0.9509], ["O", 0.8436, 0.1571, 0.9639], ["N", 0.8394, 0.1833, 0.6376], ["O", 0.9066, 0.7044, 0.783], ["O", 0.4048, 0.9536, 0.8493], ["B", 0.8495, 0.1352, 0.8245], ["Zr", 0.893, 0.6793, 0.8691], ["Zr", 0.1573, 0.5101, 0.9348], ["O", 0.2747, 0.4501, 0.7842], ["B", 0.3363, 0.6923, 0.8842], ["O", 0.3627, 0.3669, 0.6854], ["Zr", 0.8835, 0.5459, 0.7166], ["Zr", 0.5052, 0.3641, 0.8652], ["N", 0.8423, 0.4055, 0.7527], ["Zr", 0.6937, 0.2201, 0.6638], ["O", 0.6524, 0.8268, 0.9648], ["O", 0.3402, 0.9926, 0.7322], ["O", 0.2256, 0.4924, 0.6868], ["O", 0.9822, 0.5818, 0.8387]]}, "structure_after_r2scan": {"lattice_angstrom": [[9.228, 5.328, 0.0], [-9.228, 5.328, 0.0], [0.0, 0.0, 45.908]], "sites_fractional": [["Si", 0.0013, 0.502, 0.5959], ["Si", 0.1649, 0.8344, 0.601], ["Si", 0.9979, 0.9996, 0.5974], ["Si", 0.166, 0.3334, 0.5966], ["Si", 0.3294, 0.6651, 0.5954], ["Si", 0.336, 0.1727, 0.5967], ["Si", 0.4988, 0.5044, 0.5946], ["Si", 0.6625, 0.8327, 0.5978], ["Si", 0.5002, 0.0034, 0.5979], ["Si", 0.6682, 0.3389, 0.5973], ["Si", 0.8318, 0.6719, 0.5949], ["Si", 0.8324, 0.1687, 0.5989], ["C", 0.1653, 0.6698, 0.5836], ["C", 0.3325, 0.002, 0.5853], ["C", 0.1668, 0.1675, 0.5835], ["C", 0.3302, 0.4997, 0.5824], ["C", 0.4975, 0.8353, 0.5835], ["C", 0.5015, 0.3368, 0.5827], ["C", 0.6651, 0.67, 0.5822], ["C", 0.8311, 0.0014, 0.5841], ["C", 0.6667, 0.1697, 0.5844], ["C", 0.8343, 0.5031, 0.583], ["C", 0.002, 0.8362, 0.5835], ["C", 0.999, 0.3336, 0.5836], ["Si", 0.1661, 0.6679, 0.5423], ["Si", 0.3326, 0.9996, 0.543], ["Si", 0.1665, 0.1665, 0.5422], ["Si", 0.3323, 0.4995, 0.5416], ["Si", 0.4999, 0.834, 0.5423], ["Si", 0.5004, 0.3335, 0.5419], ["Si", 0.6665, 0.6678, 0.5416], ["Si", 0.8326, 0.0002, 0.5427], ["Si", 0.6667, 0.167, 0.5427], ["Si", 0.8333, 0.5001, 0.542], ["Si", 0.0013, 0.8342, 0.5425], ["Si", 0.9995, 0.3328, 0.5423], ["C", 0.1667, 0.5, 0.5285], ["C", 0.3333, 0.8333, 0.5285], ["C", 0.1667, 1.0, 0.5285], ["C", 0.3333, 0.3333, 0.5285], ["C", 0.5, 0.6667, 0.5285], ["C", 0.5, 0.1667, 0.5285], ["C", 0.6667, 0.5, 0.5285], ["C", 0.8333, 0.8333, 0.5285], ["C", 0.6667, 1.0, 0.5285], ["C", 0.8333, 0.3333, 0.5285], ["C", 0.0, 0.6667, 0.5285], ["C", 0.0, 0.1667, 0.5285], ["Si", 0.1667, 0.5, 0.4872], ["Si", 0.3333, 0.8333, 0.4872], ["Si", 0.1667, 1.0, 0.4872], ["Si", 0.3333, 0.3333, 0.4872], ["Si", 0.5, 0.6667, 0.4872], ["Si", 0.5, 0.1667, 0.4872], ["Si", 0.6667, 0.5, 0.4872], ["Si", 0.8333, 0.8333, 0.4872], ["Si", 0.6667, 1.0, 0.4872], ["Si", 0.8333, 0.3333, 0.4872], ["Si", 0.0, 0.6667, 0.4872], ["Si", 0.0, 0.1667, 0.4872], ["C", 0.1667, 0.6667, 0.4735], ["C", 0.3333, 0.0, 0.4735], ["C", 0.1667, 0.1667, 0.4735], ["C", 0.3333, 0.5, 0.4735], ["C", 0.5, 0.8333, 0.4735], ["C", 0.5, 0.3333, 0.4735], ["C", 0.6667, 0.6667, 0.4735], ["C", 0.8333, 0.0, 0.4735], ["C", 0.6667, 0.1667, 0.4735], ["C", 0.8333, 0.5, 0.4735], ["C", 0.0, 0.8333, 0.4735], ["C", 0.0, 0.3333, 0.4735], ["Si", 0.1667, 0.6667, 0.4324], ["Si", 0.3333, 0.0, 0.4324], ["Si", 0.1667, 0.1667, 0.4324], ["Si", 0.3333, 0.5, 0.4324], ["Si", 0.5, 0.8333, 0.4324], ["Si", 0.5, 0.3333, 0.4324], ["Si", 0.6667, 0.6667, 0.4324], ["Si", 0.8333, 0.0, 0.4324], ["Si", 0.6667, 0.1667, 0.4324], ["Si", 0.8333, 0.5, 0.4324], ["Si", 0.0, 0.8333, 0.4324], ["Si", 0.0, 0.3333, 0.4324], ["C", 1.0, 0.5, 0.4188], ["C", 0.1667, 0.8333, 0.4188], ["C", 0.0, 0.0, 0.4188], ["C", 0.1667, 0.3333, 0.4188], ["C", 0.3333, 0.6667, 0.4188], ["C", 0.3333, 0.1667, 0.4188], ["C", 0.5, 0.5, 0.4188], ["C", 0.6667, 0.8333, 0.4188], ["C", 0.5, 1.0, 0.4188], ["C", 0.6667, 0.3333, 0.4188], ["C", 0.8333, 0.6667, 0.4188], ["C", 0.8333, 0.1667, 0.4188], ["Si", 1.0, 0.5, 0.3776], ["Si", 0.1667, 0.8333, 0.3776], ["Si", 0.0, 0.0, 0.3776], ["Si", 0.1667, 0.3333, 0.3776], ["Si", 0.3333, 0.6667, 0.3776], ["Si", 0.3333, 0.1667, 0.3776], ["Si", 0.5, 0.5, 0.3776], ["Si", 0.6667, 0.8333, 0.3776], ["Si", 0.5, 1.0, 0.3776], ["Si", 0.6667, 0.3333, 0.3776], ["Si", 0.8333, 0.6667, 0.3776], ["Si", 0.8333, 0.1667, 0.3776], ["C", 0.1667, 0.6667, 0.3638], ["C", 0.3333, 0.0, 0.3638], ["C", 0.1667, 0.1667, 0.3638], ["C", 0.3333, 0.5, 0.3638], ["C", 0.5, 0.8333, 0.3638], ["C", 0.5, 0.3333, 0.3638], ["C", 0.6667, 0.6667, 0.3638], ["C", 0.8333, 0.0, 0.3638], ["C", 0.6667, 0.1667, 0.3638], ["C", 0.8333, 0.5, 0.3638], ["C", 0.0, 0.8333, 0.3638], ["C", 0.0, 0.3333, 0.3638], ["H", 0.1667, 0.6667, 0.3405], ["H", 0.3333, 0.0, 0.3405], ["H", 0.1667, 0.1667, 0.3405], ["H", 0.3333, 0.5, 0.3405], ["H", 0.5, 0.8333, 0.3405], ["H", 0.5, 0.3333, 0.3405], ["H", 0.6667, 0.6667, 0.3405], ["H", 0.8333, 0.0, 0.3405], ["H", 0.6667, 0.1667, 0.3405], ["H", 0.8333, 0.5, 0.3405], ["H", 0.0, 0.8333, 0.3405], ["H", 0.0, 0.3333, 0.3405], ["Si", 0.0015, 0.4992, 0.9996], ["Si", 0.1706, 0.8343, 0.0009], ["Si", 0.0002, 0.9978, 0.0003], ["Si", 0.165, 0.3288, 0.9997], ["Si", 0.3334, 0.6635, 0.9996], ["Si", 0.3341, 0.1667, 0.0016], ["Si", 0.502, 0.4976, 0.0004], ["Si", 0.6659, 0.8314, 0.0002], ["Si", 0.4939, 0.9958, 0.9998], ["Si", 0.6677, 0.3329, 0.9991], ["Si", 0.835, 0.6648, 0.0003], ["Si", 0.8328, 0.1619, 0.9992], ["C", 0.1681, 0.6657, 0.0134], ["C", 0.3335, 0.0006, 0.0149], ["C", 0.1659, 0.1651, 0.014], ["C", 0.333, 0.4967, 0.013], ["C", 0.4985, 0.8315, 0.0132], ["C", 0.5022, 0.3329, 0.0141], ["C", 0.6673, 0.6653, 0.0136], ["C", 0.8328, 0.997, 0.0137], ["C", 0.6651, 0.1632, 0.0118], ["C", 0.835, 0.498, 0.0136], ["C", 0.0018, 0.8319, 0.0132], ["C", 0.9992, 0.3307, 0.0129], ["Si", 0.1669, 0.6664, 0.0547], ["Si", 0.3334, 0.0002, 0.0553], ["Si", 0.1662, 0.1665, 0.055], ["Si", 0.3331, 0.4992, 0.0546], ["Si", 0.4994, 0.833, 0.0546], ["Si", 0.5008, 0.3336, 0.0549], ["Si", 0.6667, 0.6662, 0.0548], ["Si", 0.8331, 0.9994, 0.0547], ["Si", 0.6662, 0.1659, 0.0541], ["Si", 0.8336, 0.4994, 0.0546], ["Si", 0.0003, 0.8331, 0.0547], ["Si", 0.9997, 0.3327, 0.0544], ["C", 0.1667, 0.5, 0.0684], ["C", 0.3333, 0.8333, 0.0684], ["C", 0.1667, 1.0, 0.0684], ["C", 0.3333, 0.3333, 0.0684], ["C", 0.5, 0.6667, 0.0684], ["C", 0.5, 0.1667, 0.0684], ["C", 0.6667, 0.5, 0.0684], ["C", 0.8333, 0.8333, 0.0684], ["C", 0.6667, 1.0, 0.0684], ["C", 0.8333, 0.3333, 0.0684], ["C", 0.0, 0.6667, 0.0684], ["C", 0.0, 0.1667, 0.0684], ["Si", 0.1667, 0.5, 0.1097], ["Si", 0.3333, 0.8333, 0.1097], ["Si", 0.1667, 1.0, 0.1097], ["Si", 0.3333, 0.3333, 0.1097], ["Si", 0.5, 0.6667, 0.1097], ["Si", 0.5, 0.1667, 0.1097], ["Si", 0.6667, 0.5, 0.1097], ["Si", 0.8333, 0.8333, 0.1097], ["Si", 0.6667, 1.0, 0.1097], ["Si", 0.8333, 0.3333, 0.1097], ["Si", 0.0, 0.6667, 0.1097], ["Si", 0.0, 0.1667, 0.1097], ["C", 0.1667, 0.6667, 0.1234], ["C", 0.3333, 0.0, 0.1234], ["C", 0.1667, 0.1667, 0.1234], ["C", 0.3333, 0.5, 0.1234], ["C", 0.5, 0.8333, 0.1234], ["C", 0.5, 0.3333, 0.1234], ["C", 0.6667, 0.6667, 0.1234], ["C", 0.8333, 0.0, 0.1234], ["C", 0.6667, 0.1667, 0.1234], ["C", 0.8333, 0.5, 0.1234], ["C", 0.0, 0.8333, 0.1234], ["C", 0.0, 0.3333, 0.1234], ["Si", 0.1667, 0.6667, 0.1645], ["Si", 0.3333, 0.0, 0.1645], ["Si", 0.1667, 0.1667, 0.1645], ["Si", 0.3333, 0.5, 0.1645], ["Si", 0.5, 0.8333, 0.1645], ["Si", 0.5, 0.3333, 0.1645], ["Si", 0.6667, 0.6667, 0.1645], ["Si", 0.8333, 0.0, 0.1645], ["Si", 0.6667, 0.1667, 0.1645], ["Si", 0.8333, 0.5, 0.1645], ["Si", 0.0, 0.8333, 0.1645], ["Si", 0.0, 0.3333, 0.1645], ["C", 1.0, 0.5, 0.1781], ["C", 0.1667, 0.8333, 0.1781], ["C", 0.0, 0.0, 0.1781], ["C", 0.1667, 0.3333, 0.1781], ["C", 0.3333, 0.6667, 0.1781], ["C", 0.3333, 0.1667, 0.1781], ["C", 0.5, 0.5, 0.1781], ["C", 0.6667, 0.8333, 0.1781], ["C", 0.5, 1.0, 0.1781], ["C", 0.6667, 0.3333, 0.1781], ["C", 0.8333, 0.6667, 0.1781], ["C", 0.8333, 0.1667, 0.1781], ["Si", 1.0, 0.5, 0.2194], ["Si", 0.1667, 0.8333, 0.2194], ["Si", 0.0, 0.0, 0.2194], ["Si", 0.1667, 0.3333, 0.2194], ["Si", 0.3333, 0.6667, 0.2194], ["Si", 0.3333, 0.1667, 0.2194], ["Si", 0.5, 0.5, 0.2194], ["Si", 0.6667, 0.8333, 0.2194], ["Si", 0.5, 1.0, 0.2194], ["Si", 0.6667, 0.3333, 0.2194], ["Si", 0.8333, 0.6667, 0.2194], ["Si", 0.8333, 0.1667, 0.2194], ["C", 0.1667, 0.6667, 0.2331], ["C", 0.3333, 0.0, 0.2331], ["C", 0.1667, 0.1667, 0.2331], ["C", 0.3333, 0.5, 0.2331], ["C", 0.5, 0.8333, 0.2331], ["C", 0.5, 0.3333, 0.2331], ["C", 0.6667, 0.6667, 0.2331], ["C", 0.8333, 0.0, 0.2331], ["C", 0.6667, 0.1667, 0.2331], ["C", 0.8333, 0.5, 0.2331], ["C", 0.0, 0.8333, 0.2331], ["C", 0.0, 0.3333, 0.2331], ["H", 0.1667, 0.6667, 0.2564], ["H", 0.3333, 0.0, 0.2564], ["H", 0.1667, 0.1667, 0.2564], ["H", 0.3333, 0.5, 0.2564], ["H", 0.5, 0.8333, 0.2564], ["H", 0.5, 0.3333, 0.2564], ["H", 0.6667, 0.6667, 0.2564], ["H", 0.8333, 0.0, 0.2564], ["H", 0.6667, 0.1667, 0.2564], ["H", 0.8333, 0.5, 0.2564], ["H", 0.0, 0.8333, 0.2564], ["H", 0.0, 0.3333, 0.2564], ["O", 0.8302, 0.0135, 0.8017], ["Zr", 0.1771, 0.8455, 0.6814], ["Zr", 0.516, 0.9457, 0.7245], ["Zr", 0.3808, 0.5514, 0.8169], ["Zr", 0.8259, 0.9843, 0.6582], ["O", 0.5087, 0.0042, 0.6345], ["N", 0.3305, 0.6421, 0.8524], ["O", 0.8167, 0.9567, 0.905], ["O", 0.0881, 0.2396, 0.7526], ["N", 0.189, 0.0421, 0.6955], ["O", 0.1603, 0.3259, 0.6327], ["Zr", 0.6737, 0.8551, 0.7728], ["O", 0.3303, 0.705, 0.7966], ["O", 0.5851, 0.7303, 0.8142], ["Zr", 0.2075, 0.732, 0.8359], ["B", 0.8467, 0.8604, 0.8914], ["Zr", 0.6198, 0.8221, 0.8562], ["N", 0.5792, 0.1832, 0.749], ["O", 0.5139, 0.2164, 0.6875], ["Zr", 0.1836, 0.9731, 0.8963], ["O", 0.3287, 0.2854, 0.7486], ["O", 0.3175, 0.9549, 0.9218], ["O", 0.8341, 0.659, 0.9649], ["O", 0.2595, 0.8721, 0.796], ["N", 0.8, 0.0316, 0.7463], ["B", 0.233, 0.3139, 0.7622], ["O", 0.4956, 0.5077, 0.6299], ["O", 0.3336, 0.6511, 0.9633], ["O", 0.9236, 0.2438, 0.8211], ["O", 0.5463, 0.7784, 0.7355], ["N", 0.777, 0.7777, 0.8651], ["Zr", 0.9022, 0.2103, 0.7727], ["O", 0.68, 0.545, 0.6809], ["Zr", 0.1334, 0.8256, 0.7585], ["O", 0.2228, 0.6426, 0.9003], ["N", 0.6514, 0.833, 0.6354], ["O", 0.1377, 0.6764, 0.7331], ["O", 0.4193, 0.4267, 0.8432], ["O", 0.4623, 0.6205, 0.6869], ["O", 0.7122, 0.4686, 0.8486], ["Zr", 0.9511, 0.1055, 0.9356], ["O", 0.1687, 0.1411, 0.9128], ["Zr", 0.5167, 0.3835, 0.6575], ["B", 0.4364, 0.0663, 0.8524], ["B", 0.3315, 0.4875, 0.6866], ["N", 0.7086, 0.4673, 0.7394], ["N", 0.515, 0.9485, 0.7769], ["O", 0.0015, 0.004, 0.9648], ["Zr", 0.789, 0.3355, 0.8332], ["O", 0.4834, 0.7548, 0.894], ["N", 0.009, 0.3072, 0.9118], ["Zr", 0.1659, 0.1455, 0.6594], ["Zr", 0.5226, 0.6786, 0.9355], ["O", 0.3246, 0.6604, 0.6311], ["O", 0.8125, 0.8592, 0.6984], ["O", 0.8642, 0.5453, 0.9031], ["Zr", 0.3365, 0.3071, 0.9361], ["O", 0.8262, 0.2979, 0.874], ["O", 0.3466, 0.1962, 0.6329], ["O", 0.4594, 0.9799, 0.964], ["O", 0.3415, 0.1081, 0.8651], ["Zr", 0.7239, 0.5103, 0.9359], ["Zr", 0.4682, 0.8088, 0.6556], ["B", 0.3772, 0.8468, 0.7892], ["Zr", 0.8689, 0.5571, 0.6562], ["O", 0.3691, 0.8435, 0.6914], ["N", 0.8637, 0.3795, 0.6848], ["O", 0.8284, 0.6754, 0.6302], ["O", 0.336, 0.4857, 0.92], ["O", 0.999, 0.4974, 0.6323], ["N", 0.164, 0.8313, 0.6392], ["O", 0.6879, 0.1929, 0.7967], ["Zr", 0.9794, 0.0438, 0.7222], ["O", 0.1145, 0.8159, 0.8618], ["O", 0.9632, 0.8448, 0.901], ["O", 0.5032, 0.4945, 0.9637], ["N", 0.673, 0.3509, 0.6355], ["O", 0.0537, 0.9493, 0.7504], ["O", 0.3364, 0.1755, 0.9662], ["Zr", 0.0234, 0.349, 0.6629], ["O", 0.5664, 0.1933, 0.8466], ["O", 0.0183, 0.5037, 0.9639], ["N", 0.9959, 0.0026, 0.6348], ["O", 0.1962, 0.8498, 0.9651], ["B", 0.5866, 0.1116, 0.7754], ["N", 0.0042, 0.1631, 0.6847], ["Zr", 0.3774, 0.1669, 0.7219], ["O", 0.6452, 0.007, 0.6868], ["B", 0.7094, 0.3317, 0.7473], ["O", 0.7409, 0.0344, 0.8478], ["O", 0.969, 0.6809, 0.6919], ["O", 0.6559, 0.635, 0.9161], ["B", 0.9182, 0.3043, 0.8926], ["O", 0.1645, 0.3235, 0.9627], ["B", 0.7821, 0.6016, 0.7557], ["Zr", 0.6494, 0.6681, 0.7097], ["O", 0.5088, 0.3434, 0.9091], ["O", 0.7186, 0.691, 0.7552], ["O", 0.6711, 0.3456, 0.9637], ["B", 0.3268, 0.931, 0.9511], ["O", 0.8403, 0.1506, 0.9636], ["N", 0.8319, 0.1738, 0.6374], ["O", 0.9201, 0.6545, 0.7659], ["O", 0.4045, 0.9299, 0.8478], ["B", 0.8323, 0.0936, 0.8253], ["Zr", 0.8935, 0.6569, 0.8682], ["Zr", 0.1565, 0.5011, 0.935], ["O", 0.2691, 0.4087, 0.7849], ["B", 0.3395, 0.6719, 0.8835], ["O", 0.3422, 0.3607, 0.6849], ["Zr", 0.9395, 0.5167, 0.7231], ["Zr", 0.509, 0.3397, 0.866], ["N", 0.8514, 0.347, 0.7522], ["Zr", 0.6778, 0.1949, 0.664], ["O", 0.6534, 0.822, 0.9646], ["O", 0.3241, 0.9633, 0.7356], ["O", 0.2034, 0.4833, 0.6871], ["O", 0.985, 0.559, 0.8359]]}, "definitions": "The barrier for holes is the channel's valence edge less the insulator's, and that for electrons is the insulator's conduction edge less the channel's. By our own rule, the glass's valence edge passes over one filled level for every 20 anions, which in oxides usually puts it 0.2 to 0.7 eV under the highest, and with nitrogen can put it further. Its conduction edge passes over up to as many empty levels that are spread over fewer than ten atoms.", "run_times": ["r²SCAN and HSE06 on the channel's crystal (8 atoms): 8 s on 16 vCPUs (Intel Xeon).", "melt, quench and vibrations of the glass with PET-MAD, 6 runs (107 atoms): 848 to 1,834 s each on 4 vCPUs (AMD EPYC, Intel Xeon).", "r²SCAN relaxation of the glass in the DFT code, 6 runs (107 atoms): 286 to 743 s each on 16 vCPUs (Intel Xeon).", "levels of the glass in the DFT code, once with HSE06 and twice with dielectric-dependent PBE0, 6 runs (107 atoms): 267 to 460 s each on 16 vCPUs (Intel Xeon).", "melt and quench of the insulator on the channel with PET-MAD, 10 runs (286 atoms): 586 to 2,228 s each on 16 vCPUs (AMD EPYC, Intel Xeon).", "r²SCAN relaxation of the stack in the DFT code, 10 runs (382 atoms): 258 to 573 s each on 16 vCPUs (Intel Xeon)."]}